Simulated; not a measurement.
{"formula": "RbInP2Se7", "space_group": "C2", "property": "relaxed structure and formation energy", "method": {"name": "r²SCAN+rVV10", "program": "dft"}, "notes": ["A learned potential took the relaxation's first steps, and DFT finished it. No distortion of lower symmetry was looked for, except any that an order of spins or orbitals brings, so the crystal may be unstable against one.", "The hull is built from a list of measured and predicted phases of these elements, in the same method. Most of those were relaxed by a learned potential and then loosely by DFT, which in a few left the potential's cell as it was.", "A label such as Se1 counts that element's sites, in the structure's order.", "The formation energy is relative to bcc Rb, fcc In, black P (measured enthalpies usually start from red P or else from white P, which lies higher) and trigonal Se.", "Our list of phases has no other structure of this formula, so none was compared.", "The gap in r²SCAN+rVV10 is typically 20 to 30% too narrow, by our tests."], "structure": {"cell": {"a": 9.275, "b": 10.407, "c": 6.829, "beta": 101.33}, "sites": [["Rb", "2a", 0, 0, 0], ["In", "2b", 0, 0.5018, 0.5], ["P", "4c", 0.204, 0.1616, 0.5865], ["Se", "2b", 0, 0.031, 0.5], ["Se", "4c", 0.1563, 0.5347, 0.2023], ["Se", "4c", 0.1558, 0.3284, 0.7578], ["Se", "4c", 0.1998, 0.6925, 0.676]], "relaxed_in": "r²SCAN+rVV10", "before_relaxation": {"source": "a calculated one from the Alexandria database", "space_group": "C2", "cell": {"a": 9.445, "b": 10.646, "c": 7.217, "beta": 102.48}, "sites": [["Rb", "2a", 0, 0, 0], ["In", "2b", 0, 0.4713, 0.5], ["P", "4c", 0.2063, 0.1319, 0.5841], ["Se", "2b", 0, 0.0061, 0.5], ["Se", "4c", 0.1552, 0.5036, 0.2149], ["Se", "4c", 0.163, 0.2991, 0.7458], ["Se", "4c", 0.1986, 0.6616, 0.6653]]}}, "values": {"formation_energy_eV_per_atom": -0.476, "energy_above_hull_meV_per_atom": 30, "cohesive_energy_eV_per_atom": 3.16, "band_gap_eV": 1.58, "gap_is_direct": false, "least_direct_gap_eV": 1.6, "density_g_per_cm3": 4.19, "volume_Å3_per_atom": 29.38, "magnetic_order": "none", "dimensions_of_bonding": 3, "is_polar": true, "nearest_neighbours_Å": {"P–Se": 2.18, "In–Se": 2.73, "Rb–Se": 3.43}, "neighbours": {"Rb": "10 Se at 3.43 to 4.18 Å [2 more Se at 4.49 Å]", "In": "6 Se (2 at 2.73, 2 at 2.74 and 2 at 2.82 Å) [InSe₆ octahedron, angles 80 to 106°]", "P": "4 Se (2 at 2.18, 1 at 2.19 and 1 at 2.31 Å)", "Se1": "2 P at 2.31 Å (108° apart) and 2 Rb at 3.43 Å", "Se2 and Se4": "1 P at 2.18 Å, 1 In at 2.74 to 2.82 Å (P–Se–In 83 to 85°) and 1 Rb at 3.73 to 3.77 Å", "Se3": "1 P at 2.19 Å, 1 In at 2.73 Å (P–Se–In 109°) and 2 Rb at 3.75 and 4.18 Å"}, "shortest_distances_of_other_pairs_Å": {"Rb–P": 4.06}, "lowest_mixture_of_other_formulas": [{"formula": "RbInP2Se6", "space_group": "P-1", "share_of_atoms": 0.909, "formation_energy_eV_per_atom": -0.557, "structure_is_from": "OQMD"}, {"formula": "Se", "share_of_atoms": 0.091}], "energy_above_that_mixture_meV_per_atom": 30}, "notes_on_the_results": {"notes": ["Through its 6 Se, In shares edges with 2 P, and corners with 2 P. Through its 4 Se, P shares an edge with 1 In, and corners with 1 In and 1 P (P–Se–P 108°). That count leaves out Rb.", "No moments survive from a start with parallel spins.", "The band gap is indirect, from Γ to a point near k = (0.22, 0, −0.28). At their nearest, the two edges' k-points lie 0.27 Å⁻¹ apart. The least direct gap lies at a point near k = (0.21, 0, −0.26). Here k is in the reciprocal axes of the conventional cell."], "on_the_method": {"known_error": "On compounds with a large volume per atom in our tests, it missed measured formation enthalpies by 0.06 eV per atom and volumes by 1.7% on average. Its competing phases and elements may have used any of our builds. Put on one zero, their energies agreed within 0.13 meV per atom in nine of ten, but about one magnetic run in fifty ended in another state."}}, "run_times": {"relaxation_and_ground_state": ["The learned potential PET-MAD, first guess at the structure, which DFT may not use (11 atoms): 15 s on 4 vCPUs (AMD EPYC).", "r²SCAN+rVV10 single point (11 atoms, 36 k-points, spin-polarised): 27 s on 4 vCPUs (Intel Xeon).", "r²SCAN+rVV10 single point (11 atoms, 128 k-points): 10 s on 16 vCPUs (Intel Xeon).", "r²SCAN+rVV10 relaxation (11 atoms, 36 k-points, 8 steps): 26 s on 16 vCPUs (Intel Xeon).", "r²SCAN+rVV10 single point with band energies (11 atoms, 36 k-points, bands at 87 k-points): 15 s on 16 vCPUs (Intel Xeon).", "r²SCAN+rVV10 single point with band energies, 2 runs (11 atoms, 36 k-points): 22 s (bands at 10 k-points) and 28 s (bands at 17 k-points) on 4 vCPUs (Intel Xeon).", "Together these used 20 vCPU-minutes."]}}